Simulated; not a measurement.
{"formula": "La2Ir3AgSb4", "space_group": "P-4m2", "property": "plasma frequency and Fermi velocity", "method": {"name": "r²SCAN", "program": "The DFT code and BoltzTraP2 26.3.1", "known_error": "In our tests on 28 metals, its plasma frequencies missed the measured ones by 13% in the median and were mostly too high, most of all in the magnets Fe and FeSn, at 1.7 and 2.6 times the measured."}, "notes": ["BoltzTraP2 interpolated the bands from 105 irreducible k-points. The sums over the Fermi surface are at 300 K, without spin–orbit coupling. The plasma frequency is Drude's, unscreened. All electrons are taken to have one mean free path λ, which isn't calculated. Correlations that make electrons heavier are left out."], "values": {"plasma_frequency_eV": 3.7, "rms_fermi_velocity_1e5_m_per_s": 5.21, "resistivity_times_mean_free_path_1e-16_ohm_m2": 19.7, "lowest_plasma_frequency_eV": 2.11, "highest_plasma_frequency_eV": 4.28, "resistivity_times_mean_free_path_along_best_axis_1e-16_ohm_m2": 14.9, "resistivity_times_mean_free_path_along_worst_axis_1e-16_ohm_m2": 56.8}, "structure": {"cell": {"a": 4.636, "c": 10.494}, "sites": [["La", "2g", 0, 0.5, 0.2497], ["Ir", "1a", 0, 0, 0], ["Ir", "2g", 0, 0.5, 0.6158], ["Ag", "1b", 0.5, 0.5, 0], ["Sb", "1c", 0.5, 0.5, 0.5], ["Sb", "1d", 0, 0, 0.5], ["Sb", "2g", 0, 0.5, 0.8634]], "relaxed_in": "r²SCAN", "starting_structure": "a calculated one from the Alexandria database"}, "ground_state": {"method": "r²SCAN", "program": "dft", "energy_above_hull_meV_per_atom": 58, "magnetic_order": "none"}, "notes_on_the_results": {"notes": ["The plasma frequency is 4.28 eV in the ab plane and 2.11 along c, with a root mean square of 3.70. On their own k-mesh, these sums have 0.44 states per eV and atom at the Fermi level.", "The resistivity times λ is 14.9 × 10⁻¹⁶ Ω m² in the ab plane and 56.8 along c, with a harmonic mean of 19.7."]}, "run_times": {"this_property": ["r²SCAN single point with band energies (10 atoms, 196 k-points, bands at 40 k-points): 27 s on 4 vCPUs (AMD EPYC).", "r²SCAN single point with band energies, 2 runs (10 atoms, 196 k-points): 13 s (bands at 105 k-points) and 32 s (bands at 320 k-points) on 16 vCPUs (AMD EPYC).", "BoltzTraP2, band interpolation and Boltzmann transport, 2 runs (10 atoms, 5 bands): 3 s (40 irreducible k-points) and 3 s (105 irreducible k-points) on 4 vCPUs (AMD EPYC).", "Together these used 14 vCPU-minutes."]}}